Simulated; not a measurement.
{"formula": "Bi2Se2S", "space_group": "R-3m", "property": "a calculation that gave no result", "of": {"calculation": "the electrons' response", "settings": {"functional": "hse06"}}, "method": {"name": "the electrons' response in HSE06, for the crystal as relaxed in r²SCAN+rVV10", "program": "dft"}, "notes": ["The remaining notes are on the crystal's structure and ground state.", "Without spin–orbit coupling, the gap in r²SCAN+rVV10 of a compound of Pb, Bi or Po can be far wider than the real one, as it is in PbTe and Bi₂Te₃.", "With spin–orbit coupling a gap in r²SCAN+rVV10 is usually too narrow, so it needn't be nearer the real one than the gap without."], "caution": "The crystal's structure or ground state is in some doubt; see the notes after the results.", "structure": {"cell": {"a": 4.096, "c": 28.965}, "sites": [["Bi", "6c", 0, 0, 0.3962], ["Se", "6c", 0, 0, 0.216], ["S", "3a", 0, 0, 0]], "relaxed_in": "r²SCAN+rVV10", "starting_structure": "a calculated one from the Alexandria database"}, "ground_state": {"method": "r²SCAN+rVV10", "program": "dft", "energy_above_hull_meV_per_atom": 0, "magnetic_order": "none"}, "notes_on_the_results": {"notes": ["It was stopped before it finished.", "The remaining notes are on the crystal's structure and ground state.", "Learned potentials relaxed some other structures of this formula and put them higher, and DFT didn't calculate them, so one may still be lower."]}, "run_times": {"this_calculation": ["HSE06 single point (5 atoms, 64 k-points): 18 s on 16 vCPUs (AMD EPYC).", "HSE06 DFPT permittivity and Born charges with their ground state (5 atoms, 64 k-points): 4.6 min on 16 vCPUs (AMD EPYC).", "HSE06 DFPT permittivity and Born charges with their ground state, unfinished (5 atoms, 392 k-points): 5.0 h on 16 vCPUs (AMD EPYC).", "Together these used 81 vCPU-hours."]}}